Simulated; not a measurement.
{"formula": "SrPtGe", "space_group": "P2_13", "property": "orbital make-up of the electronic states", "method": {"name": "r²SCAN, with Löwdin's projections of the states", "program": "our DFT code", "known_error": "In our tests on 61 crystals, our DFT code and VASP agreed within 0.05 eV on a centre and 1 point on a share nine times in ten, but another choice of orbitals often changes a share by 10 to 60% of itself, and typically moves a centre by 0.1 eV, or by 0.3 for an early metal's d and 0.7 for a metal's p."}, "notes": ["Our DFT code projects the states on free atoms' orbitals, made orthogonal by Löwdin's method, and our own script averages over energy, so counts and shares are approximate.", "A shell's centre is the mean energy of the middle 80% of its filled states, over all its element's atoms, and its marks are the means around their 10% and 90% points. Its count includes its share of the bonds, so a formally empty shell has one too.", "Energies are from the Fermi level, and states are counted down to −12 eV, or −17 for Ge 4s and Ge 4p. A shell may have gaps between its marks, so its centre is a mean and needn't be a level. Weight in a distant band can pull a mark far out, and the centre too.", "Densities of states are of both spins, and are converged to about 5%, except beside narrow peaks and in dips. Those at the Fermi level are averaged over about 0.1 eV, so beside a steep edge they take in its tail.", "The rest of the states lies in shells that aren't named, such as most elements' outer s, or in no orbital, as between the atoms. Most metals' empty p shells aren't projected on, so their neighbours' counts and shares take in part of that weight.", "The empty d shell of Sr is projected on for the shares, and not for the counts.", "The d shell of Sr is wide enough to take in part of the neighbours' states, so its weight at the Fermi level can be too high.", "These states are calculated without spin–orbit coupling, which would split Pt 5d."], "values": {"filled_shells": {"Pt 5d": {"electrons_per_atom": 9.1, "centre_eV": -3.59, "lower_mark_eV": -5.0, "upper_mark_eV": -2.3}, "Ge 4s": {"electrons_per_atom": 1.6, "centre_eV": -8.85, "lower_mark_eV": -10.0, "upper_mark_eV": -2.8}, "Ge 4p": {"electrons_per_atom": 3.3, "centre_eV": -3.02, "lower_mark_eV": -5.3, "upper_mark_eV": -0.6}}, "states_at_the_fermi_level_per_eV_per_atom": 0.18, "mean_states_per_eV_per_atom_in_ranges_from_the_fermi_level": {"−1.5 to 0 eV": 0.44, "−0.3 to 0 eV": 0.22, "0 to 0.3 eV": 0.17, "0 to 1.5 eV": 0.39}, "shares_at_the_fermi_level_percent": {"Ge 4p": 41, "Sr 4d": 29, "Pt 5d": 19, "Ge 4s": 2, "the rest": 9}, "states_at_the_fermi_level_per_eV_per_atom_of_its_element": {"Sr 4d": 0.16, "Pt 5d": 0.1, "Ge 4s": 0.014, "Ge 4p": 0.22}}, "structure": {"cell": {"a": 6.627}, "sites": [["Sr", "4a", 0.1176, 0.1176, 0.1176], ["Pt", "4a", 0.8336, 0.8336, 0.8336], ["Ge", "4a", 0.4156, 0.4156, 0.4156]], "relaxed_in": "r²SCAN", "starting_structure": "a calculated one from the Materials Project"}, "ground_state": {"method": "r²SCAN", "program": "our DFT code", "energy_above_hull_meV_per_atom": 0, "magnetic_order": "none"}, "notes_on_the_results": {"notes": ["Within 1.5 eV of the Fermi level the density of states, per eV and atom and averaged over about 0.1 eV, is highest (0.87) at +0.65 eV. It stays above half of that from +0.53 to +0.78 eV. Within 1.5 eV of the Fermi level it is lowest (0.14) at +0.90 eV."]}, "run_times": {"this_property": ["Our DFT code, r²SCAN single point with density of states, 2 runs (12 atoms, 6×6×6 k-mesh, 10×10×10 k-mesh for the density of states): 31 to 36 s each on 16 vCPUs (AMD EPYC).", "Of these, the runs added for the analysis of the shells (methods run: r²SCAN) used 9.6 vCPU-minutes.", "Of these, the runs added for the analysis of the Fermi level (methods run: r²SCAN) used 8.3 vCPU-minutes.", "A calculation may also rest on runs that weren't added for it."]}}